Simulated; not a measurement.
{"property": "migration barrier of a dopant or an impurity", "host": "TiSi2", "host_structure": "C54", "guest": "P", "defect": "P on a site of Si, paired with a vacancy of Si", "definition": "The highest point of the lowest path that was found on which the guest can travel without end in at least one direction, counted from the defect's lowest form (a form is a relaxed local minimum). As for diffusion in equilibrium, the path needn't pass through that form, though a guest that starts there has to get out of it first. Only paths on which the vacancy stays within 4.7 Å of the guest's site count, so the path has any way that the vacancy needs round the guest as well as their exchange. At most one host atom may be on a site of another element, and it has to stay near the guest. It leaves out the energy to form the vacancy.", "method": "Plane-wave PAW DFT in our DFT code, on the host's r²SCAN lattice, with the supercell fixed and all atoms free. Forms were relaxed from many starts and joined by climbing-image elastic bands, in r²SCAN at 420 eV, in 96 sites with 2×2×2 k-points. In all it took 23 relaxations and 39 bands in r²SCAN. r²SCAN's barrier is from single points on the deciding structures, at 520 eV with 4×4×4 k-points. It has no spin polarisation. There is no zero-point, thermal, spin–orbit or added dispersion term.", "known_errors": "r²SCAN missed 10 measured activation energies of solutes in Cu and Al by 0.23 eV on average (at worst 0.56 too low). No other host was checked. The search can miss a lower form or path. A second one, with other random starts and twice the effort, moved 3 of 97 barriers by over 0.1 eV. VASP, on the same structures, came within 0.02 eV of 18 r²SCAN barriers of closed-shell defects in hosts with a gap, on average, and 0.11 at worst.", "migration_barrier_eV": {"r2SCAN": 0.9}, "r2SCAN_barrier_is_for_travel": "along [1 0 0]", "highest_hop_in_which_the_guest_moves": {"top_over_the_lowest_form_eV": {"r2SCAN": 0.34}, "top_over_its_own_lower_end_in_r2SCAN_as_relaxed_eV": 0.32}, "directions": {"about": "These are r²SCAN's as relaxed, and those by extent count from form A. Directions and planes are in the conventional cell, and stand for their equivalents, which together may span more dimensions than one path does. All but the lowest had a lighter search, and so are upper bounds.", "r2SCAN_barriers_by_extent_of_travel_eV": {"along [1 0 0]": 0.91, "within the (0 0 1) plane": 1.04, "in all three dimensions": 1.05}}, "path": {"about": "Structures and energies here are r²SCAN's as relaxed, before the final single points, and energies count from form A. A letter stands for all of a form's copies by symmetry, and a hop may be taken either way. Up to five of the lowest forms are listed, with those on the path. Other atoms than those named may lie well off their sites.", "forms": {"A": {"r2SCAN_energy_eV": 0.0, "is": "P on a site of Si, with a site of Si empty 2.8 Å from its own. Nearest to the guest are 4 Si at 2.47 to 2.92 Å and 5 Ti at 2.48 to 2.79 Å."}, "B": {"r2SCAN_energy_eV": 0.01, "is": "P on a site of Si, with a site of Si empty 2.5 Å from its own. Nearest to the guest are 4 Si at 2.48 to 2.87 Å and 5 Ti at 2.49 to 2.77 Å."}, "C": {"r2SCAN_energy_eV": 0.18, "is": "P on a site of Si, with a site of Si empty 3.2 Å from its own. Nearest to the guest are 5 Ti at 2.47 to 2.74 Å and 5 Si at 2.48 to 2.89 Å."}, "D": {"r2SCAN_energy_eV": 0.19, "is": "P between the sites, which leaves two sites empty, 2.8 Å apart. Nearest to the guest are 2 Si at 2.29 to 2.30 Å, 3 Ti at 2.48 to 2.54 Å and 2 Ti at 2.83 Å."}, "E": {"r2SCAN_energy_eV": 0.2, "is": "P on a site of Si, with a site of Si empty 3.2 Å from its own. Nearest to the guest are 3 Si at 2.47 to 2.63 Å, 5 Ti at 2.48 to 2.81 Å and 2 Si at 2.89 to 2.91 Å."}, "F": {"r2SCAN_energy_eV": 0.26, "is": "P on a site of Si, with a site of Si empty 4.7 Å from its own. Nearest to the guest are 5 Ti at 2.48 to 2.76 Å and 5 Si at 2.53 to 2.89 Å."}, "G": {"r2SCAN_energy_eV": 0.28, "is": "P on a site of Si, with a site of Si empty 4.3 Å from its own. Nearest to the guest are 5 Ti at 2.49 to 2.78 Å, 3 Si at 2.53 to 2.65 Å and 2 Si at 2.87 to 2.88 Å."}}, "hops": [{"hop": 1, "between": ["A", "D"], "largest_moves": "P by 1.4 Å", "r2SCAN_energies_along_it_eV": [0.0, 0.18, 0.32, 0.25, 0.19]}, {"hop": 2, "between": ["A", "C"], "largest_moves": "Si by 2.6 Å", "r2SCAN_energies_along_it_eV": [0.0, 0.32, 0.74, 0.91, 0.75, 0.43, 0.18], "is_the_highest": true}, {"hop": 3, "between": ["C", "G"], "largest_moves": "Si by 2.6 Å", "r2SCAN_energies_along_it_eV": [0.18, 0.37, 0.55, 0.59, 0.62, 0.58, 0.41, 0.28]}, {"hop": 4, "between": ["G", "F"], "largest_moves": "Si by 2.6 Å", "r2SCAN_energies_along_it_eV": [0.28, 0.43, 0.63, 0.7, 0.69, 0.64, 0.44, 0.26]}, {"hop": 5, "between": ["A", "F"], "largest_moves": "Si by 2.5 Å", "r2SCAN_energies_along_it_eV": [0.0, 0.28, 0.62, 0.77, 0.69, 0.44, 0.26]}], "a_sequence_of_hops_that_repeats": [1, 1, 2, 3, 4, 5], "at_the_highest_saddle": "Nearest to the guest are 2 Ti at 2.48 Å, 5 Si at 2.50 to 2.90 Å and 3 Ti at 2.68 to 2.82 Å."}, "r2SCAN_as_relaxed_by_sites_in_the_supercell_eV": {"96": 0.91}, "structures": {"about": "The cells are the host's r²SCAN ones. The atoms are those within 4.5 Å of the guest, in Å from it, as r²SCAN relaxed them. The saddle needn't lie beside the lowest form.", "space_group": "Fddd (70)", "conventional_cell_ang": [[4.78, 0.0, 0.0], [0.0, 8.231, 0.0], [0.0, 0.0, 8.519]], "supercell_ang": [[0.0, 8.231, -8.519], [0.0, -8.231, -8.519], [-9.56, 8.231, 0.0]], "lowest_form": ["P 0.00 0.00 0.00", "Si 1.14 0.61 2.10", "Ti 1.09 -0.69 -2.12", "Ti -1.28 -0.67 2.05", "Si -1.29 0.64 -2.17", "Ti 2.26 1.37 -0.03", "Ti -0.11 -2.69 -0.02", "Si -0.09 2.74 -0.03", "Ti -2.45 1.34 -0.03", "Si -2.54 -1.45 -0.03", "Si 1.12 -2.04 2.14", "Si 1.10 2.12 -2.17", "Si -1.31 -2.03 -2.17", "Si -1.29 2.12 2.11", "Si 3.46 0.62 -2.14", "Ti 3.47 -0.71 2.10", "Ti 1.10 3.42 2.10", "Si 1.13 -3.42 -2.12", "Si -1.29 -3.46 2.10", "Ti -1.29 3.42 -2.16", "Si -3.69 0.66 2.09", "Ti -3.68 -0.69 -2.16", "Ti -0.09 1.36 4.22", "Si -0.09 -1.42 4.21"], "highest_saddle": ["P 0.00 0.00 0.00", "Ti -1.30 -0.60 2.02", "Ti 1.10 -0.65 -2.13", "Si 1.17 0.66 2.10", "Si -1.28 0.71 -2.21", "Ti 2.27 1.42 -0.05", "Ti -0.16 -2.68 -0.13", "Si 1.94 -1.82 0.89", "Si -0.09 2.80 -0.07", "Ti -2.45 1.40 -0.06", "Si -2.54 -1.39 -0.07", "Si -1.32 -1.96 -2.22", "Si -1.29 2.18 2.06", "Si 1.12 2.18 -2.20", "Si -1.26 -3.36 2.05", "Si 3.46 0.68 -2.16", "Si 1.10 -3.38 -2.21", "Ti 1.10 3.48 2.05", "Ti 3.59 -0.56 2.14", "Si -3.69 0.73 2.06", "Ti -3.67 -0.61 -2.19", "Ti -1.28 3.50 -2.21", "Ti -0.09 1.42 4.18", "Si -0.11 -1.35 4.21"]}, "warnings_in_any_run_including_those_set_aside": {"cutoff_below_recommended": "The cutoff of 420 eV is below the recommended 500 eV.", "neb_end_point": "The last end point is at least 0.182 eV higher than another geometry on the same side of the energy maximum, so the barrier from this end point is underestimated."}, "run_times": ["a stretch of the search, which is many r²SCAN relaxations and elastic bands, in our DFT code, 3 runs (95 atoms): 527 to 6,229 s each on 16 vCPUs (AMD EPYC).", "r²SCAN single point, at the higher cutoff and on the finer mesh, in our DFT code, 9 runs (95 atoms): 133 to 231 s each on 16 vCPUs (AMD EPYC)."]}